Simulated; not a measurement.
{"formula": "EuY(BO3)2", "space_group": "R-3", "property": "band gap", "method": {"name": "HSE06, without phonons or spin–orbit coupling", "program": "dft", "known_error": "We have no test on trivalent europium, whose empty 4f level may set the gap, and in our tests on three chalcogenides of divalent europium, whose gaps start from 4f levels, HSE06 was 1 to 1.5 eV narrower than the measured gap."}, "notes": ["The least direct gap is taken within one spin.", "HSE06 with spin–orbit coupling isn't set up here for magnets.", "Spin–orbit coupling, which is left out, splits a partly filled f shell, and may change this gap markedly.", "Coordinates of k are in the reciprocal axes of the conventional cell.", "The remaining notes are on the crystal's structure and ground state.", "r²SCAN puts Eu's filled 4f levels too high, which narrows the gap of a compound of divalent Eu or closes it, and its volume can be 5% too small. It also binds trivalent Eu too weakly, by about 0.6 eV for each Eu atom beyond its usual error, in our test against measurement.", "r²SCAN can choose the wrong magnetic order, or give one to a crystal that really has none."], "caution": "The crystal's structure or ground state is in some doubt; see the notes after the results.", "structure": {"cell": {"a": 5.009, "c": 16.936}, "sites": [["Eu", "3a", 0, 0, 0], ["Y", "3b", 0, 0, 0.5], ["B", "6c", 0, 0, 0.2483], ["O", "18f", 0.0081, 0.279, 0.2485]], "relaxed_in": "r²SCAN", "starting_structure": "a calculated one from the Alexandria database"}, "values": {"band_gap_eV": 3.02, "gap_type": "indirect", "valence_top_at": "zone-boundary point k = (0, 0.5, 1)", "conduction_bottom_at": "zone-boundary point k = (0.5, 0, 0.5)", "least_direct_gap_eV": 3.07, "least_direct_gap_at": "zone-boundary point k = (0, 0.5, 1)", "band_gap_with_spin_orbit_eV": null}, "ground_state": {"method": "r²SCAN", "program": "dft", "energy_above_hull_meV_per_atom": 47, "band_gap_eV": 0.34, "magnetic_order": "ferromagnetic", "kind_of_order_is_decided_in_this_method": false}, "notes_on_the_results": {"notes": ["Both edges belong to the majority spin.", "The remaining notes are on the crystal's structure and ground state.", "Its Eu has a moment of about 6 μB, which marks it as trivalent, or nearly so. The real trivalent ion has no moment in its ground state, since its orbital moment, which is left out here, cancels its spin. r²SCAN also puts its one empty majority-spin 4f level at or just above the Fermi level, which closes any real gap or makes it far too narrow.", "The magnetic order is undecided, since the lowest states are too close to rank with confidence.", "A distortion to a lower symmetry strains the crystal by up to 0.9% and shifts atoms by up to 0.02 Å, which is averaged out in the structure that is given."]}, "run_times": {"this_property": ["HSE06 single point with band energies (10 atoms, 60 k-points, bands at 8 k-points, spin-polarised): 42 s on 16 vCPUs (Intel Xeon)."]}}